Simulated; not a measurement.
{"formula": "Fe3SnV2(PO4)6", "space_group": "P1", "property": "band gap", "method": {"name": "HSE06, without phonons or spin–orbit coupling", "program": "dft", "known_error": "In our tests on 44 magnetic insulators of 3d metals, HSE06 missed the measured gap, mostly an edge of absorption, by 0.7 eV on average, and was usually too wide."}, "notes": ["The least direct gap is taken within one spin.", "HSE06 can hold up moments and open a false gap in a compound that is really a metal, as many with one d electron or a mixed valence are.", "HSE06 with spin–orbit coupling isn't set up here for magnets.", "Spin–orbit coupling, which is left out, may change this gap.", "Coordinates of k are in the reciprocal axes of the conventional cell.", "The remaining notes are on the crystal's structure and ground state.", "r²SCAN+U can choose the wrong magnetic order, or give one to a crystal that really has none.", "With a U, an order of the d orbitals can distort a crystal far more than it really does."], "caution": "The crystal's structure or ground state is in some doubt; see the notes after the results.", "values": {"band_gap_eV": 0.51, "gap_type": "indirect, but nearly direct", "valence_top_at": "zone-boundary point k = (0, 0.5, 0)", "conduction_bottom_at": "zone-boundary point k = (0, 0, 0.5)", "least_direct_gap_eV": 0.53, "least_direct_gap_at": "zone-boundary point k = (0, 0, 0.5)", "band_gap_with_spin_orbit_eV": null, "sizes_of_the_largest_moments_within_atomic_spheres_μB": {"Fe": 4.03, "V": 2.22}}, "structure": {"cell": {"a": 8.44, "b": 8.45, "c": 8.48, "alpha": 61.06, "beta": 61.1, "gamma": 61.2}, "sites": [["Fe", "1a", 0, 0, 0], ["Fe", "1a", 0.2087, 0.209, 0.2058], ["Fe", "1a", 0.4993, 0.5013, 0.4999], ["Sn", "1a", 0.7101, 0.7123, 0.71], ["V", "1a", 0.3532, 0.3546, 0.3529], ["V", "1a", 0.8579, 0.8598, 0.8568], ["P", "1a", 0.108, 0.808, 0.3967], ["P", "1a", 0.3056, 0.6027, 0.9042], ["P", "1a", 0.3964, 0.1095, 0.805], ["P", "1a", 0.6019, 0.9051, 0.3041], ["P", "1a", 0.8061, 0.3975, 0.107], ["P", "1a", 0.9045, 0.3072, 0.601], ["O", "1a", 0.0337, 0.8512, 0.2453], ["O", "1a", 0.1045, 0.2953, 0.4448], ["O", "1a", 0.1096, 0.7613, 0.9176], ["O", "1a", 0.1765, 0.9625, 0.3582], ["O", "1a", 0.2456, 0.0346, 0.8459], ["O", "1a", 0.2622, 0.6075, 0.4139], ["O", "1a", 0.2928, 0.4446, 0.1015], ["O", "1a", 0.3559, 0.1773, 0.96], ["O", "1a", 0.3555, 0.5362, 0.7446], ["O", "1a", 0.4128, 0.2656, 0.6058], ["O", "1a", 0.4455, 0.1038, 0.2906], ["O", "1a", 0.4598, 0.6721, 0.8708], ["O", "1a", 0.5342, 0.7466, 0.3509], ["O", "1a", 0.5991, 0.9514, 0.7908], ["O", "1a", 0.6045, 0.4132, 0.2615], ["O", "1a", 0.6706, 0.8683, 0.4595], ["O", "1a", 0.7469, 0.3564, 0.5315], ["O", "1a", 0.7618, 0.9181, 0.1089], ["O", "1a", 0.7923, 0.601, 0.9494], ["O", "1a", 0.8491, 0.2471, 0.0314], ["O", "1a", 0.8679, 0.4609, 0.672], ["O", "1a", 0.9176, 0.1102, 0.7588], ["O", "1a", 0.9487, 0.7942, 0.5986], ["O", "1a", 0.9598, 0.357, 0.1772]], "relaxed_in": "r²SCAN+U (U = 2.5 eV on Fe and 1 eV on V)", "starting_structure": "a calculated one from the Alexandria database"}, "ground_state": {"method": "r²SCAN+U", "program": "dft", "energy_above_hull_meV_per_atom": 53, "band_gap_eV": 0.0, "band_gap_with_spin_orbit_eV": 0.0, "magnetic_order": "ferrimagnetic", "kind_of_order_is_decided_in_this_method": false}, "notes_on_the_results": {"notes": ["Both edges belong to the spin of the negative moments.", "The structure was relaxed as a metal's, since r²SCAN+U leaves it no gap.", "The remaining notes are on the crystal's structure and ground state.", "The crystal's structure is within 0.1 Å of space group R3.", "The crystal's relaxation began in space group R3 with 36 atoms in the primitive cell, and didn't keep that symmetry.", "The magnetic order is undecided, since the lowest states are too close to rank with confidence.", "The ground state's Fermi level lies about 0.1 eV above a gap of about 0.4 eV, with 1 electron between them for every 36 atoms, and less than 0.1 eV below a gap of about 0.9 eV, with 1 hole between them for every 36 atoms.", "The crystal comes out as a metal with its U, which suits insulators: a U favours moments, and an order of charges or orbitals that would open a gap can be missed."]}, "run_times": {"this_property": ["HSE06 single point with band energies, 3 runs (36 atoms, 3×3×3 k-mesh, spin-polarised): from 3.4 min to 3.6 min (both of those: bands at 12 k-points) on 32 vCPUs (AMD EPYC), summing to 10 min.", "PBEsol+U single point, 2 runs (36 atoms, 8 k-points, spin-polarised): 35 to 57 s each on 4 vCPUs (AMD EPYC).", "PBEsol+U search for the lowest filling of the orbitals (36 atoms, 8 k-points, spin-polarised, light settings): 2.9 min on 4 vCPUs (AMD EPYC).", "Together these used 5.9 vCPU-hours."]}}